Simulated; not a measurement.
{"formula": "Ba3AgNbS6", "space_group": "R-3c", "property": "band gap", "method": {"name": "HSE06, without phonons or spin–orbit coupling, but for the values that name the coupling", "program": "dft", "known_error": "In our tests on nine compounds of Cu with an early transition metal, HSE06 was usually too wide, by 0.3 eV on average, and in two such oxides of Ag it was within 0.25."}, "notes": ["Coordinates of k are in the reciprocal axes of the conventional cell."], "structure": {"cell": {"a": 11.91, "c": 13.754}, "sites": [["Ag", "6a", 0, 0, 0.25], ["Ba", "18e", 0.3728, 0, 0.25], ["Nb", "6b", 0, 0, 0], ["S", "36f", 0.025, 0.179, 0.3937]], "relaxed_in": "r²SCAN+rVV10", "starting_structure": "a guess, made by putting other elements into another crystal's structure, and relaxing or resizing it with learned potentials"}, "values": {"band_gap_eV": 1.44, "gap_type": "indirect", "valence_top_at": "zone-boundary point k = (0.5, 0.5, 0)", "conduction_bottom_at": "Γ", "least_direct_gap_eV": 1.54, "least_direct_gap_at": "zone-boundary point k = (0.5, 0.5, 0)", "band_gap_with_spin_orbit_eV": 1.4}, "ground_state": {"method": "r²SCAN+rVV10", "program": "dft", "energy_above_hull_meV_per_atom": 0, "band_gap_eV": 0.91, "magnetic_order": "none"}, "notes_on_the_results": {"notes": ["The gap with spin–orbit coupling is HSE06's, less the 0.04 eV that the coupling takes from the gap in r²SCAN on this structure."]}, "run_times": {"this_property": ["HSE06 single point with band energies (22 atoms, 32 k-points, bands at 1 k-point): 41 s on 32 vCPUs (AMD EPYC).", "r²SCAN single point (22 atoms, 3×3×3 k-mesh): 14 s on 4 vCPUs (AMD EPYC).", "r²SCAN single point (22 atoms, 108 k-points): 12 s on 16 vCPUs (AMD EPYC).", "r²SCAN single point with band energies, 2 runs (22 atoms, 54 k-points): 13 s (bands at 21 k-points) and 16 s (bands at 35 k-points) on 16 vCPUs (AMD EPYC).", "r²SCAN+SOC single point with band energies (22 atoms, 32 k-points, with a search for the band edges over many further k-points): 23 s on 16 vCPUs (AMD EPYC).", "Together these used 40 vCPU-minutes.", "Of these, the runs added for a study of the band edges with spin–orbit coupling (methods run: r²SCAN, r²SCAN+SOC) used 18 vCPU-minutes.", "A calculation may also rest on runs that weren't added for it."]}}